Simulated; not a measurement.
{"material": "A free film of cubic (Fm-3m) HfO2 with (111) faces, 5 layers of cations thick, at its crystal's own lattice, with 2 × (O replaced by NH) on each face of the cell", "series": ["A free film of cubic (Fm-3m) HfO2 with (111) faces, 5 layers of cations thick, at its crystal's own lattice, with both faces ended alike. What changes is the ending.", "A free film of HfO2 with faces that come from the fluorite cube's {111}, 5 layers of cations thick, at its crystal's own lattice, with 2 × (O replaced by NH) on each face of the cell. What changes is the phase and its face.", "A free film of a compound in the phase cubic (Fm-3m) with (111) faces, 5 layers of cations thick, at its crystal's own lattice, with 2 × (O replaced by NH) on each face of the cell. What changes is the compound."], "method": "Plane-wave PAW DFT in VASP 6.6.1, with static nuclei and a 600 eV cutoff, on a neutral periodic film of Hf20O36N4H4 with 14 Å of vacuum and a dipole correction. It was cut from the crystal's r²SCAN+rVV10 structure (indexed on a cell of 5.040, 5.040 and 5.040 Å at 90.0°, 90.0° and 90.0°), with a face of 7.127 × 7.127 Å at 60.0°. Energies are on a 1×2 k-mesh that is shifted off Γ. Levels are on a 2×2 one with Γ, which can miss a band's edge, and so are HSE06's energies, as differences from r²SCAN+rVV10's. One-shot HSE06 is HSE06's energy and levels on r²SCAN+rVV10's orbitals, without self-consistency. There is no vibrational energy, substrate or electrode. The learned potential PET-MAD, with an electrostatic term of ours, relaxed 519 arrangements of a face on 1 cut of the crystal, with the inside held, and then 95 whole films. With its steps, r²SCAN+rVV10 relaxed 4 structures, and this is the lowest. The others ended +0.00, +0.10 and +0.15 eV from it. One that only DFT keeps may have little or no barrier against leaving its phase. No larger cell was searched, and no other phase unless the film fell into it. Every atom was free, with no symmetry. The other functionals' values are single points on that structure and on its crystal's. By our own marks, a film keeps its phase if at most a twentieth of its middle layers' bonds break, as few are new, and as vectors they lie within 0.11 Å of the crystal's on average. A bond that moves by over 1.2 Å counts as broken.", "known_errors": ["We have no measured energy for this sort of ending.", "The crystals' ionisation energies in HSE06, one-shot or self-consistent, against 9 from photoemission on oxides and GaN: 7% off on average (our mark is 10%), and 3 are too large in size; the changes between them are 71% off (mark 50%), and 24 of 27 go the right way. This missed our marks.", "A search with twice the effort, from another seed, found a lower form, by over 0.02 J/m², in 3 of 34 films with an ending or moved ions that keep their phase. The largest gain was 0.09 J/m², or 8% of their mean surface energy.", "The records give the forms so found, but a film with no such start may have missed as much.", "With hydrogen on the faces, the levels depend on which of several nearly tied arrangements is lowest. In 33 of our first 94 watered films with several forms, those within 0.1 eV of each other differed by over 0.5 eV in the vacuum's step, and by up to 1.9 eV, or 30% of an ionisation energy.", "In PBEsol, Quantum ESPRESSO's energies for each area differ from VASP's by 1.1% on average, in 82 of our bare films.", "On average over the 348 of our bare HfO2 films that had both, one-shot HSE06 differs from self-consistent HSE06 by 0.3% in the energy for each area, +0.05 eV (+0.6%) in the ionisation energy and +0.13 eV (+2.5%) in the gap.", "Another code, our DFT code, with its own PAW files, puts the polar, antipolar and tetragonal crystals' r²SCAN+rVV10 energies over the monoclinic's within 2.1 meV per cation of VASP's, and within 3.5%."], "doubts": ["Some of these results are doubtful; see the notes after them."], "thickness_at_the_crystal's_density_nm": 1.45, "r²SCAN+rVV10_phase": "Of the 64 bonds that its middle has as cut, it has broken 0, and it has made 0 new. As vectors they lie 0.22 Å from the crystal's. The coordination there is 7.0. So it has left its phase, as it was cut. Of the compound's crystals that we calculated, each turned and strained to fit, the nearest to its middle is tetragonal (P4₂/nmc), with the atoms a root-mean-square 0.02 Å off, and the next is cubic P-43m (the rhombohedral R3m phase before any strain), at 0.15 Å.", "energies": {"about": "The film's energy over that of its crystal and the gases, for the area of its two faces, so it's their mean. The cell takes up 4 NH3 and gives off 4 H2O, as free molecules at 0 K.", "excess_energy_J_per_m2": {"r²SCAN+rVV10": 1.935, "r²SCAN": 1.685, "PBEsol": 1.598, "LDA": 1.878, "one-shot HSE06": 1.512, "spread_as_percent_of_the_main_value": 22}, "the_compound's_usual_phase": "monoclinic (P2₁/c)", "the_film's_energy_over_that_phase's_crystal_and_the_gases_meV_per_cation": {"r²SCAN+rVV10": 734.3, "r²SCAN": 695.8, "PBEsol": 642.2, "LDA": 681.6, "one-shot HSE06": 653.4}, "its_own_crystal's_part_of_that_meV_per_cation": {"r²SCAN+rVV10": 203.1, "r²SCAN": 233.2, "PBEsol": 203.4, "LDA": 166.0, "one-shot HSE06": 238.1}, "coverage": "4.55 × (O replaced by NH) per nm²", "energy_of_the_change_from_the_bare_film_eV": {"for": "each (O replaced by NH)", "r²SCAN+rVV10": 0.809, "r²SCAN": 0.818, "PBEsol": 0.763, "LDA": 0.794, "one-shot HSE06": 0.73, "methods_agree_on_the_sign": "yes"}}, "r²SCAN+rVV10_stress": {"about": "The film's stress beyond its crystal's, as the mean of its two faces. It's positive where a face would shrink, and x is along the cell's first axis.", "excess_stress_N_per_m": {"xx": 4.05, "yy": 4.83, "xy": -0.68}}, "levels_eV": {"the_top's_vacuum_over_the_bottom's": {"r²SCAN+rVV10": 0.0, "r²SCAN": 0.0, "PBEsol": 0.0, "LDA": 0.0}, "about_the_edges": "Against the vacuum beside each face. The film's own edges are its last filled and first empty levels, wherever in the film they lie.", "the_film's_own_edges": {"r²SCAN+rVV10": {"top": {"ionisation_energy": 5.58, "electron_affinity": 1.54}, "bottom": {"ionisation_energy": 5.58, "electron_affinity": 1.54}, "gap": 4.04}, "one-shot HSE06": {"top": {"ionisation_energy": 6.15, "electron_affinity": 1.08}, "bottom": {"ionisation_energy": 6.15, "electron_affinity": 1.08}, "gap": 5.07}}}, "r²SCAN+rVV10_structure": {"about": "Coordinations are Hoppe's effective ones, with their weighted bond lengths. An anion's charge is Bader's, with its hydrogens'. A face's anions are those down to 1.2 Å under its outer layer of cations.", "space_group_within_0.05_A": "P2_1/m", "its_cut_leaves_two_like_faces": true, "the_crystal": {"coordination": 8.0, "bond_A": 2.182, "bader_charge_e": 2.7, "anions": ["8 O on 4 cations at 2.18 Å, -1.35 e"]}, "layers_of_cations_from_the_top": {"coordination": [6.4, 7.2, 7.0, 7.2, 6.4], "bond_A": [2.18, 2.151, 2.151, 2.151, 2.18], "bader_charge_e": [2.62, 2.68, 2.68, 2.68, 2.62]}, "spacings_between_them_A": [2.919, 2.956, 2.956, 2.918], "their_changes_from_the_crystal's_percent": [0.3, 1.6, 1.6, 0.3], "each_face's_anions_and_any_foreign_ones_inside": {"top": ["2 NH on 3 cations at 2.31 Å, -1.24 e", "2 O on 3 cations at 2.18 Å, -1.35 e", "4 O on 4 cations at 2.19 Å, -1.34 e"], "bottom": ["2 NH on 3 cations at 2.31 Å, -1.24 e", "2 O on 3 cations at 2.17 Å, -1.35 e", "4 O on 4 cations at 2.19 Å, -1.34 e"]}, "cell_A": [[7.127, 0.0, 0.0], [3.564, 6.172, 0.0], [0.0, 0.0, 29.9]], "fractional_positions": {"H": "0.1413 0.6419 0.7656; 0.6416 0.1413 0.7655; 0.6914 0.6927 0.2344; 0.1920 0.1920 0.2344", "N": "0.1493 0.6496 0.7316; 0.6492 0.1493 0.7315; 0.6839 0.6846 0.2684; 0.1839 0.1844 0.2684", "O": "0.6662 0.6670 0.7198; 0.1666 0.1665 0.7198; 0.8102 0.3108 0.6742; 0.3100 0.8102 0.6740; 0.3379 0.3393 0.6679; 0.8390 0.8381 0.6679; 0.4811 0.9819 0.6280; 0.9813 0.4814 0.6278; 0.0071 0.0082 0.6196; 0.5076 0.5074 0.6196; 0.1482 0.6489 0.5781; 0.6482 0.1483 0.5779; 0.6764 0.6780 0.5700; 0.1775 0.1766 0.5699; 0.8170 0.3181 0.5293; 0.3174 0.8173 0.5292; 0.3469 0.3479 0.5204; 0.8473 0.8472 0.5203; 0.4860 0.9867 0.4797; 0.9860 0.4860 0.4796; 0.0154 0.0169 0.4708; 0.5163 0.5157 0.4707; 0.1559 0.6571 0.4301; 0.6564 0.1562 0.4300; 0.6848 0.6857 0.4220; 0.1851 0.1850 0.4219; 0.8257 0.3265 0.3804; 0.3259 0.8259 0.3803; 0.3517 0.3527 0.3722; 0.8522 0.8519 0.3720; 0.4944 0.9957 0.3321; 0.9950 0.4949 0.3320; 0.0230 0.0238 0.3259; 0.5231 0.5233 0.3258; 0.1667 0.6675 0.2802; 0.6669 0.1671 0.2801", "Hf": "0.4911 0.9916 0.6968; 0.9911 0.4917 0.6967; 0.4907 0.4912 0.6962; 0.9909 0.9911 0.6961; 0.8282 0.3287 0.5990; 0.3283 0.8287 0.5990; 0.8292 0.8296 0.5987; 0.3292 0.3296 0.5986; 0.1667 0.1670 0.5005; 0.6666 0.6670 0.5005; 0.6665 0.1670 0.4995; 0.1665 0.6669 0.4995; 0.0040 0.5044 0.4013; 0.5040 0.0044 0.4013; 0.0048 0.0053 0.4010; 0.5049 0.5053 0.4009; 0.3423 0.8428 0.3038; 0.8424 0.3428 0.3038; 0.3420 0.3424 0.3033; 0.8420 0.8424 0.3032"}}, "notes_on_the_results": {"doubts": ["This film has left the phase that it was cut from, so its values are those of what it became, and its energy for each area isn't that phase's surface energy. ", "The bare film keeps this phase only while its symmetry is held, and the ending's energy counts from that held film."]}, "run_times": ["a crystal's r²SCAN+rVV10 relaxation in VASP, with steps from PET-MAD, 6 runs (12 atoms): 264 to 519 s each on 8 vCPUs (AMD EPYC).", "a search of the faces with the learned potential PET-MAD, 5 runs (60 to 64 atoms): 264 to 602 s each on 16 vCPUs (AMD EPYC, Intel Xeon).", "a film's r²SCAN+rVV10 relaxation in VASP, with steps from PET-MAD, 9 runs (60 to 64 atoms): 724 to 2,263 s each on 16 vCPUs (AMD EPYC, Intel Xeon).", "relaxations with the learned potential PET-MAD, 2 runs (60 to 64 atoms): 66 to 118 s each on 8 vCPUs (AMD EPYC).", "a film's single points in VASP, in r²SCAN+rVV10, r²SCAN, PBEsol and the LDA, with Bader's charges by critic2, 2 runs (60 to 64 atoms): 776 to 1,068 s each on 16 vCPUs (AMD EPYC, Intel Xeon).", "a film's one-shot HSE06 single point in VASP, after one in r²SCAN+rVV10, 2 runs (60 to 64 atoms): 1,085 to 1,235 s each on 16 vCPUs (AMD EPYC, Intel Xeon).", "a crystal's single points in VASP, in r²SCAN+rVV10, r²SCAN, PBEsol and the LDA, with Bader's charges by critic2, 2 runs (12 atoms): 202 to 262 s each on 8 vCPUs (AMD EPYC).", "a crystal's one-shot HSE06 single point in VASP, after one in r²SCAN+rVV10, 3 runs (12 atoms): 135 to 287 s each on 8 vCPUs (AMD EPYC).", "a crystal's r²SCAN+rVV10 relaxation in VASP, with steps from PET-MAD, 3 runs (12 to 24 atoms): 415 to 482 s each on 16 vCPUs (AMD EPYC).", "a crystal's single points in VASP, in r²SCAN+rVV10, r²SCAN, PBEsol and the LDA, with Bader's charges by critic2 (12 atoms): 176 s on 16 vCPUs (AMD EPYC).", "a molecule's r²SCAN+rVV10 relaxation in VASP, and its single points in the other functionals, 2 runs (3 to 4 atoms): 344 to 457 s each on 16 vCPUs (AMD EPYC, Intel Xeon)."]}